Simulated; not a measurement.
{"formula": "C16H12Br2CuN8", "space_group": "P-1", "property": "refractive index and optical absorption", "method": {"name": "r²SCAN+rVV10 by independent particles, moved to HSE06's gap, without excitons, local fields, phonons or spin–orbit coupling", "program": "dft", "known_error": "We have no test on magnets, and in our tests on 54 other crystals with direct gaps over 1.2 eV, it missed the refractive index measured below the gap by 3% on average."}, "notes": ["In a magnet one shift for all transitions is crude, and those within an ion's own shell, which colour many such crystals, are missing. Local fields, which are strong in a molecule or a molecular ion, would lower the index most along its bonds, and can halve the birefringence.", "The onsets share the error of HSE06's gap. In our tests on 44 magnetic insulators of 3d metals, HSE06 missed the measured gap, mostly an edge of absorption, by 0.7 eV on average, and was usually too wide.", "Coordinates of k are in the reciprocal axes of the conventional cell.", "The remaining notes are on the crystal's structure and ground state.", "Without a U, the gap in r²SCAN+rVV10 of a compound with moments on an open d shell can be several times too narrow.", "r²SCAN+rVV10 can choose the wrong magnetic order, or give one to a crystal that really has none."], "caution": "The crystal's structure or ground state is in some doubt; see the notes after the results.", "structure": {"cell": {"a": 7.628, "b": 8.082, "c": 8.774, "alpha": 115.64, "beta": 105.42, "gamma": 101.81}, "sites": [["Cu", "1a", 0, 0, 0], ["C", "2i", 0.0987, 0.3045, 0.691], ["C", "2i", 0.221, 0.4021, 0.3604], ["C", "2i", 0.2316, 0.4781, 0.5413], ["C", "2i", 0.2551, 0.2746, 0.8018], ["C", "2i", 0.3085, 0.5257, 0.3075], ["C", "2i", 0.3227, 0.6782, 0.6762], ["C", "2i", 0.3998, 0.7238, 0.4407], ["C", "2i", 0.4049, 0.7991, 0.6208], ["N", "2i", 0.0698, 0.1527, 0.3768], ["N", "2i", 0.1182, 0.202, 0.2668], ["N", "2i", 0.1358, 0.3161, 0.5416], ["N", "2i", 0.3776, 0.2515, 0.891], ["H", "2i", 0.038, 0.8181, 0.3665], ["H", "2i", 0.0831, 0.4411, 0.7802], ["H", "2i", 0.3043, 0.469, 0.1696], ["H", "2i", 0.3303, 0.7348, 0.8156], ["H", "2i", 0.4687, 0.8247, 0.4048], ["H", "2i", 0.4786, 0.9557, 0.72], ["Br", "2i", 0.1397, 0.7831, 0.0615]], "relaxed_in": "r²SCAN+rVV10", "starting_structure": "a measured one from the Crystallography Open Database"}, "values": {"refractive_index_at_long_wavelengths": 1.83, "electronic_permittivity": 3.35, "refractive_index_at_589_nm": 1.89, "refractive_index_at_589_nm_by_polarisation": {"at 9° from a": 1.7, "nearly perpendicular to the ab plane": 1.92, "at 15° from b": 2.03}, "birefringence_at_long_wavelengths": 0.28, "birefringence_at_589_nm": 0.322, "abbe_number": 18, "onset_of_direct_absorption_at_1_per_μm_eV": 3.06, "onset_above_band_gap_eV": 0.16, "onset_of_direct_absorption_at_10_per_μm_eV": 4.12, "direct_absorption_at_589_nm_per_μm": 0, "efficiency_of_an_ideal_solar_cell_0.5_μm_thick_by_direct_absorption_percent": 3.4}, "ground_state": {"method": "r²SCAN+rVV10", "program": "dft", "energy_above_hull_meV_per_atom": 325, "magnetic_order": "ferromagnetic", "kind_of_order_is_decided_in_this_method": false}, "notes_on_the_results": {"notes": ["Every transition is moved up by 1.24 eV, which makes the least direct gap 2.99 eV, as in HSE06. The band gap in HSE06 is 2.90 eV, and without a phonon or the flip of a spin nothing is absorbed between the two.", "The transition across r²SCAN+rVV10's least direct gap, at the zone-boundary point k = (0.5, 0, 0), is forbidden or nearly so: its Kane energy 2|p|²/m is under 0.01 eV. The first transition at that point whose mean Kane energy is 1 eV or more lies 1.14 eV higher.", "Some polarisation reaches 1 per μm at 3.04 eV, and at 4.40 eV all of them do, a spread of 1.37 eV. The first polarisation lies at 10° from b and the last at 59° from a, 74° apart.", "Up to 10 eV, the mean ε₂, smoothed by 0.1 eV, has peaks of 2.2 at 4.9 eV, 5.2 at 5.6 eV, 2.8 at 6.8 eV and 3.4 at 9.6 eV.", "Sunlight (AM1.5G) offers 2.4 mA/cm² above the band gap of 2.90 eV, of which a film 500 nm thick on a mirror, with no reflection at its front, absorbs 1.4 by direct transitions. With only the radiative loss of a perfect absorber with that gap, a film's efficiency would be 3.4%.", "The remaining notes are on the crystal's structure and ground state.", "The magnetic order is undecided, since the lowest states are too close to rank with confidence. The spins lie 7.6 Å or more apart and hardly couple, so they would be paramagnetic at all but the lowest temperatures.", "The gap depends on the order: in r²SCAN+rVV10 and on the same k-points, another state, with opposed spins and no net moment, has a gap that is 0.09 eV wider."]}, "run_times": {"this_property": ["HSE06 single point with band energies (39 atoms, 3×3×3 k-mesh, bands at 8 k-points, spin-polarised): 39 s on 32 vCPUs (AMD EPYC).", "r²SCAN+rVV10 single point with independent-particle optics (39 atoms, 120 k-points, 177 bands, k·p interpolation between the k-points, spin-polarised): 1.9 min on 16 vCPUs (AMD EPYC).", "r²SCAN+rVV10 single point with independent-particle optics (39 atoms, 120 k-points, 1 k-point for the optics, 53 empty bands, spin-polarised): 95 s on 16 vCPUs (AMD EPYC).", "Together these used 76 vCPU-minutes."]}}